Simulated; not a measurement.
{"formula": "Tl2UO2Cl4", "space_group": "C2/m", "property": "Bader charges", "method": {"name": "r²SCAN+rVV10, with Bader's analysis of the density", "program": "our DFT code", "known_error": "In our tests on over 100 crystals, our DFT code's and VASP's mean charges of an element differed by 0.01 e in the median, and by about 0.3 e at most, in perchlorates, where our DFT code's match a calculation with all the electrons."}, "notes": ["A Bader charge is not an oxidation state: in a salt it's usually smaller, and in an alloy it also counts how the atoms share the space.", "Our own script averages the atoms' charges, and gives any maximum of the density on a bond between two like atoms of a non-metal or metalloid to those atoms.", "The values leave out spin–orbit coupling.", "The remaining notes are on the crystal's structure and ground state.", "Where empty 5f levels set the gap, that in r²SCAN+rVV10 can be far narrower than a hybrid functional's, and we haven't tested it against measurement.", "With spin–orbit coupling a gap in r²SCAN+rVV10 is usually too narrow, so it needn't be nearer the real one than the gap without."], "structure": {"cell": {"a": 11.145, "b": 7.411, "c": 5.449, "beta": 99.65}, "sites": [["Tl", "4i", 0.3347, 0, 0.6886], ["U", "2a", 0, 0, 0], ["O", "4i", 0.1239, 0, 0.2528], ["Cl", "8j", 0.1102, 0.2608, 0.7835]], "relaxed_in": "r²SCAN+rVV10", "starting_structure": "a calculated one, made by putting other elements into a structure from the Materials Project or the Crystallography Open Database and relaxing it with the learned potential PET-OMat"}, "values": {"mean_charges_e": {"Tl": 0.8, "U": 2.87, "O": -0.92, "Cl": -0.65}, "mean_basin_volumes_Å3": {"Tl": 29.7, "U": 16.0, "O": 16.7, "Cl": 28.3}}, "ground_state": {"method": "r²SCAN+rVV10", "program": "our DFT code", "energy_above_hull_meV_per_atom": 0, "magnetic_order": "none"}, "run_times": {"this_property": ["Our DFT code, r²SCAN+rVV10 single point with Bader charges (9 atoms, 192 k-points): 41 s on 4 vCPUs (Intel Xeon)."]}}